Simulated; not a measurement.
{"formula": "Mg5InAl", "space_group": "P4/mmm", "property": "Bader charges", "method": {"name": "r²SCAN, with Bader's analysis of the density", "program": "our DFT code", "known_error": "In our tests on over 100 crystals, our DFT code's and VASP's mean charges of an element differed by 0.01 e in the median, and by about 0.3 e at most, in perchlorates, where our DFT code's match a calculation with all the electrons."}, "notes": ["Sites are numbered by element in the order of the structure's list, and are given only where an element's atoms differ by 0.05 e or more.", "A Bader charge is not an oxidation state: in a salt it's usually smaller, and in an alloy it also counts how the atoms share the space.", "Our own script averages the atoms' charges, and gives any maximum of the density on a bond between two like atoms of a non-metal or metalloid to those atoms.", "Electrons between the atoms, as in an electride, count as an atom's unless the density has a maximum there."], "values": {"mean_charges_e": {"Mg": 1.08, "In": -2.4, "Al": -3.0}, "charges_of_unlike_sites_e": {"Mg1": 0.14, "Mg2": 1.31}, "mean_basin_volumes_Å3": {"Mg": 12.4, "In": 48.4, "Al": 51.7}}, "structure": {"cell": {"a": 4.628, "c": 7.578}, "sites": [["Mg", "1a", 0, 0, 0], ["Mg", "4i", 0, 0.5, 0.2855], ["In", "1c", 0.5, 0.5, 0], ["Al", "1d", 0.5, 0.5, 0.5]], "relaxed_in": "r²SCAN", "starting_structure": "a calculated one from the Alexandria database"}, "ground_state": {"method": "r²SCAN", "program": "our DFT code", "energy_above_hull_meV_per_atom": 96, "magnetic_order": "none"}, "run_times": {"this_property": ["Our DFT code, r²SCAN single point with Bader charges (7 atoms, 576 k-points): 24 s on 4 vCPUs (Intel Xeon)."]}}